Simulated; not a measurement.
{"formula": "CaAlGeF", "space_group": "P4/nmm", "property": "band gap under pressure", "method": {"name": "r²SCAN, from cells of slightly less and more volume with the shape and atoms relaxed, at 0 K", "program": "dft", "known_error": "In our tests of r²SCAN on nine mostly stiff crystals without moments, the gap's dE/d ln V was on average 1.0 eV from the measured one and its dE/dP 7 meV per GPa, though a soft crystal's error per GPa can be many times that."}, "caution": "The crystal's structure or ground state is in some doubt; see the notes after the results.", "values": {"gap_slope_with_pressure_meV_per_GPa": 35.3, "gap_slope_with_log_volume_eV": -2.2, "least_direct_gap_slope_with_log_volume_eV": -2.22, "hydrostatic_bulk_modulus_GPa": 62.3}, "structure": {"origin_choice": 2, "cell": {"a": 4.002, "c": 8.962}, "sites": [["Ca", "2c", 0.25, 0.25, 0.3614], ["Al", "2a", 0.75, 0.25, 0], ["Ge", "2c", 0.25, 0.25, 0.8209], ["F", "2b", 0.75, 0.25, 0.5]], "relaxed_in": "r²SCAN", "starting_structure": "a calculated one from the Alexandria database"}, "ground_state": {"method": "r²SCAN", "program": "dft", "energy_above_hull_meV_per_atom": 42, "band_gap_eV": 0.2, "magnetic_order": "none"}, "notes_on_the_results": {"notes": ["With 1% less and more volume (steps of 0.01 in ln V), and the shape and atoms relaxed, the pressure changes by +0.64 and −0.61 GPa, which is a bulk modulus of 62.3 GPa. Each 1% of volume changes a by 0.26% and c by 0.48%.", "The r²SCAN gap changes by +22 meV when squeezed and by −22 meV when stretched, so dE/d ln V is −2.20 eV and dE/dP is 35.3 meV per GPa.", "The least direct gap changes by +22 meV when squeezed and by −23 meV when stretched, so its dE/d ln V is −2.22 eV and its dE/dP is 35.6 meV per GPa.", "The remaining notes are on the crystal's structure and ground state.", "In r²SCAN, a gap as narrow as this crystal's is often half the real one, or less."]}, "run_times": {"this_property": ["r²SCAN relaxation in a fixed cell, 5 runs (8 atoms, 294 k-points): from 15 s (1 step) to 26 s (4 steps) on 4 vCPUs (AMD EPYC), summing to 96 s.", "r²SCAN single point with band energies, 3 runs (8 atoms, bands at 106 k-points): from 10 s (192 k-points) to 17 s (144 k-points) on 4 vCPUs (AMD EPYC), summing to 39 s.", "Together these used 9.0 vCPU-minutes."]}}